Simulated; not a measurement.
{"material": "amorphous Hf₅₁Sc₃₁Zr₁₈ oxynitride with 23% N", "family": "amorphous high-κ oxides", "design": {"base": "Hf", "second": "Zr", "second_percent": 18, "third": "Sc", "third_percent": 31, "fourth": null, "fourth_percent": 0, "nitrogen": 23}, "nominal_atomic_percent": {"Hf": 19.21, "N": 14.34, "O": 47.99, "Sc": 11.68, "Zr": 6.78}, "method": "One cell of this glass, which learned potentials quenched from the melt and DFT then relaxed. One cell's values scatter about the glass's. Springs kept the hot anions from pairing. So fast a quench leaves more disorder than a real glass has, and the composition may really crystallise or unmix. VASP then calculated the cells in r²SCAN+rVV10 at one k-point, without spin. A cell counts as relaxed if no force is over 0.15 eV/Å. A learned potential proposes how the ions follow a strain or a field, and directions in which it slides are pinned. That can leave one cell's modulus a fifth too high. The moduli are Voigt's averages, an upper bound. Neighbours are counted within 1.32 times the cation's usual distance to its three nearest anions, and their means are over the cations. The mean bond length averages each kind of bond's median. The formation energy is from the elements' crystals and molecules, whose runs had their own cutoff and k-meshes, with no correction. The electrons' responses are plain r²SCAN's. The spectrum is of independent electrons on a finer mesh, with the empty bands raised by HSE06's shift. Tauc's line is fitted where α is 30,000 to 200,000 per cm, and no gap is given where it ends well below the cells' lowest transitions. The index is at 633 nm, from ε∞ in a finite field, with that spectrum's dispersion.", "check_against_measurements": {"summary": "Against measurements on dense films and bulk glasses of oxides and oxynitrides, this method's mean error, and its root-mean-square error in a change, were: density 1% low and 5% (45 cases); Young's modulus 18% low and 21% (29 cases); index 1% high and 3% (34 cases); dielectric constant κ 3% low and 37% (76 cases); Tauc gap 13% low and 23% (31 cases, and 1 with no value). Over amorphous materials of all sorts, they were 1% high and 2% for 50 bond lengths, and 1% high and 13% for 53 coordination numbers. No formation energy or thermal conductivity was compared.", "properties": {"density": {"bar": "met", "least_change_taken_as_resolved": "12%"}, "Young's modulus": {"bar": "missed, with an error in a change of 21% (23% among films), against a bar of 11% and 64% for predicting no change", "least_change_taken_as_resolved": "26%"}, "refractive index": {"bar": "missed, with an error in a change of 4.1% among films, against a bar of 3.5% and 19% for predicting no change", "least_change_taken_as_resolved": "7%"}, "dielectric constant κ": {"bar": "missed, with an error in a change of 37% (45% among films), against a bar of 15% and 90% for predicting no change", "least_change_taken_as_resolved": "57%"}, "Tauc gap": {"bar": "missed, with an error in a change of 23%, against a bar of 9% and 39% for predicting no change", "least_change_taken_as_resolved": "26%"}, "mean bond length": {"bar": "missed, with an error in a change of 2.7% among films, against a bar of 2% and 22% for predicting no change", "least_change_taken_as_resolved": "4%"}, "mean coordination number": {"bar": "missed, with an error in a change of 13% (15% among films), against a bar of 10% and 69% for predicting no change", "least_change_taken_as_resolved": "17%"}}}, "atoms_in_the_cell": {"Hf": 19, "N": 14, "O": 49, "Sc": 12, "Zr": 7}, "density_g_per_cm3": 7.493, "youngs_modulus_gpa": 158.509, "mean_coordination": 6.053, "mean_bond_length_angstrom": 2.131, "formation_energy_ev_per_atom": -3.28, "static_dielectric_constant": 25.328, "refractive_index": 2.318, "tauc_gap_ev": 3.876, "bulk_modulus_gpa": 152.418, "shear_modulus_gpa": 59.739, "electronic_dielectric_constant": 5.116, "hse06_gap_between_levels_at_gamma_ev": 3.747, "failures": [], "structure_from_the_learned_potential": {"cubic_cell_side_angstrom": 10.743, "positions_angstrom": {"Hf": [[1.121, 0.052, 5.604], [1.407, 8.028, 9.887], [9.797, 7.037, 6.92], [5.234, 4.819, 7.793], [1.321, 5.457, 1.189], [6.409, 9.849, 6.939], [3.323, 2.917, 0.267], [3.8, 7.517, 2.335], [0.678, 2.669, 3.209], [3.287, 0.403, 2.421], [9.189, 5.361, 9.78], [3.939, 0.023, 9.397], [6.819, 6.328, 2.185], [8.772, 8.848, 4.417], [6.497, 0.077, 0.392], [10.187, 3.843, 6.388], [4.024, 6.029, 10.413], [9.223, 0.297, 2.078], [1.206, 8.184, 3.803]], "N": [[1.864, 8.848, 5.624], [0.125, 6.389, 10.357], [0.105, 0.674, 8.897], [10.318, 3.702, 8.515], [8.425, 6.557, 8.371], [9.85, 10.006, 5.828], [8.068, 6.664, 0.361], [0.612, 4.188, 4.657], [9.561, 1.909, 3.446], [2.574, 7.23, 0.646], [3.424, 4.823, 1.544], [10.57, 4.178, 2.031], [4.463, 4.138, 9.662], [9.999, 1.47, 0.651]], "O": [[0.118, 8.286, 8.096], [4.975, 1.516, 10.464], [0.232, 6.872, 2.371], [0.559, 5.77, 6.913], [5.436, 6.613, 8.917], [8.446, 3.665, 10.696], [7.301, 1.47, 9.721], [8.168, 9.607, 0.795], [5.583, 9.531, 9.834], [5.556, 7.761, 3.32], [6.374, 4.343, 1.465], [8.177, 4.858, 3.266], [5.174, 0.609, 7.726], [6.442, 5.729, 6.39], [7.41, 1.45, 1.715], [1.745, 4.147, 10.41], [1.904, 1.862, 1.557], [2.94, 10.432, 0.452], [5.424, 3.231, 6.488], [2.64, 6.59, 8.763], [6.872, 3.865, 8.541], [5.298, 10.48, 1.973], [2.756, 9.227, 8.696], [8.496, 0.941, 7.627], [8.288, 2.975, 6.135], [2.751, 9.147, 2.835], [10.313, 9.399, 2.882], [2.309, 3.779, 7.218], [4.814, 8.684, 6.556], [7.268, 8.356, 5.651], [2.556, 1.633, 9.529], [4.32, 0.674, 4.263], [4.348, 2.192, 2.008], [3.814, 6.187, 6.32], [0.207, 9.244, 0.216], [7.753, 9.185, 8.299], [3.436, 3.45, 4.523], [5.729, 5.44, 3.911], [8.999, 5.364, 5.658], [6.766, 0.648, 5.706], [6.386, 2.84, 3.893], [2.575, 6.637, 3.717], [1.614, 0.767, 3.839], [5.341, 6.999, 0.885], [10.271, 7.412, 4.858], [0.068, 1.862, 6.152], [2.54, 0.898, 6.743], [7.943, 10.494, 3.692], [8.368, 7.493, 2.88]], "Sc": [[6.342, 3.237, 10.403], [10.029, 5.561, 3.739], [1.36, 2.015, 7.951], [5.539, 7.127, 5.277], [4.058, 1.864, 5.792], [2.381, 4.876, 5.444], [8.836, 1.093, 5.412], [1.016, 0.523, 0.013], [1.39, 4.953, 8.624], [6.802, 2.032, 7.568], [6.2, 0.854, 3.516], [9.672, 10.049, 7.949]], "Zr": [[2.983, 7.982, 7.053], [9.594, 7.919, 1.15], [7.048, 7.655, 9.529], [8.62, 3.27, 1.983], [9.326, 2.011, 9.495], [7.157, 4.346, 5.109], [4.701, 3.906, 2.934]]}}, "structure_relaxed_by_dft": {"cubic_cell_side_angstrom": 10.714, "positions_angstrom": {"Hf": [[1.098, 0.021, 5.595], [1.528, 8.062, 9.973], [9.861, 7.034, 6.912], [5.152, 4.832, 7.759], [1.336, 5.386, 1.206], [6.375, 9.755, 6.867], [3.298, 2.913, 0.234], [4.135, 8.206, 2.121], [0.636, 2.69, 3.244], [3.159, 0.536, 2.441], [9.219, 5.344, 9.803], [3.881, 0.063, 9.287], [6.85, 6.297, 2.179], [8.794, 8.773, 4.393], [6.423, 0.046, 0.343], [10.094, 3.843, 6.377], [4.09, 6.032, 10.503], [9.133, 0.228, 2.041], [1.461, 8.042, 3.789]], "N": [[1.863, 8.825, 5.63], [0.185, 6.427, 10.406], [0.075, 0.669, 8.866], [10.293, 3.69, 8.481], [8.48, 6.549, 8.39], [9.805, 9.948, 5.843], [8.116, 6.604, 0.404], [0.588, 4.235, 4.656], [9.497, 1.883, 3.418], [2.722, 7.285, 0.747], [3.362, 4.704, 1.506], [10.496, 4.178, 2.02], [4.412, 4.129, 9.629], [9.9, 1.461, 0.641]], "O": [[0.197, 8.263, 8.103], [4.926, 1.479, 10.417], [0.396, 6.814, 2.439], [0.614, 5.721, 6.92], [5.46, 6.557, 8.92], [8.374, 3.645, 10.653], [7.245, 1.421, 9.693], [8.071, 9.519, 0.755], [5.504, 9.513, 9.754], [5.78, 7.795, 3.236], [6.286, 4.362, 1.414], [8.11, 4.782, 3.264], [5.115, 0.626, 7.643], [6.339, 5.77, 6.337], [7.3, 1.365, 1.715], [1.644, 4.053, 10.388], [1.844, 1.903, 1.563], [2.882, 10.382, 0.423], [5.397, 3.247, 6.423], [2.67, 6.566, 8.856], [6.805, 3.828, 8.488], [5.119, 10.188, 1.936], [2.751, 9.204, 8.665], [8.45, 0.924, 7.595], [8.228, 2.955, 6.098], [2.559, 9.35, 2.791], [10.215, 9.342, 2.833], [2.385, 3.721, 7.266], [4.751, 8.629, 6.522], [7.209, 8.354, 5.582], [2.499, 1.618, 9.494], [4.281, 0.627, 4.241], [4.387, 2.147, 1.979], [3.743, 6.102, 6.368], [0.184, 9.246, 0.223], [7.695, 9.15, 8.275], [3.387, 3.367, 4.497], [5.69, 5.426, 3.868], [8.937, 5.385, 5.661], [6.699, 0.645, 5.666], [6.341, 2.805, 3.86], [3.174, 7.028, 3.69], [1.591, 0.872, 3.881], [5.472, 7.125, 0.811], [10.334, 7.39, 4.864], [0.05, 1.869, 6.119], [2.505, 0.853, 6.764], [7.909, 10.434, 3.69], [8.497, 7.299, 2.926]], "Sc": [[6.287, 3.22, 10.345], [9.93, 5.602, 3.726], [1.317, 2.016, 7.922], [5.366, 7.088, 5.142], [4.064, 1.786, 5.811], [2.382, 4.744, 5.538], [8.789, 1.066, 5.382], [0.969, 0.54, 0.01], [1.443, 4.938, 8.643], [6.757, 2.014, 7.512], [6.155, 0.831, 3.511], [9.622, 9.981, 7.966]], "Zr": [[2.931, 7.928, 7.072], [9.671, 7.853, 1.182], [7.055, 7.62, 9.552], [8.556, 3.221, 1.975], [9.256, 1.998, 9.45], [7.08, 4.348, 5.118], [4.652, 3.899, 2.923]]}}, "run_times": ["melt and quench on the learned potential PET-MAD-S 1.6 (with VASP's single points, to correct its pressure), 6 runs (98 to 101 atoms): 7,275 to 9,758 s each on 4 vCPUs (AMD EPYC).", "r²SCAN+rVV10 relaxation in VASP, 6 runs (98 to 101 atoms): 440 to 1,708 s each on 16 vCPUs (AMD EPYC, Intel Xeon).", "r²SCAN response to a field in VASP, 4 runs (98 to 101 atoms): 1,385 to 3,046 s each on 16 vCPUs (AMD EPYC, Intel Xeon).", "r²SCAN+rVV10 force constants in VASP, 4 runs (98 to 101 atoms): 585 to 1,806 s each on 16 vCPUs (Intel Xeon).", "r²SCAN+rVV10 elastic constants in VASP, 6 runs (98 to 101 atoms): 828 to 1,172 s each on 16 vCPUs (AMD EPYC, Intel Xeon).", "HSE06 levels in VASP, 4 runs (98 to 101 atoms): 299 to 512 s each on 16 vCPUs (AMD EPYC).", "r²SCAN optical spectrum in VASP, 4 runs (98 to 101 atoms): 768 to 1,281 s each on 16 vCPUs (AMD EPYC, Intel Xeon)."]}